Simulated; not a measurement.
{"formula": "CuSbSe2", "space_group": "Pnma", "property": "lattice thermal conductivity", "of": {"temperature_K": 300}, "method": {"name": "the phonons' Boltzmann equation with three-phonon, four-phonon and isotope scattering, and wave-like tunnelling between branches, on forces from r²SCAN+rVV10", "program": "The DFT code, phono3py 4.13 and FourPhonon 1.3, with our own scripts for the force constants", "known_error": "In our test of r²SCAN+rVV10 near 300 K on 14 crystals of layers or chains, and none of molecules, it was typically a factor of 1.4 from the measured value, and mostly too high."}, "notes": ["The crystal is taken as perfectly ordered, and any mixing of its elements on one kind of site, as in a solid solution, would usually lower the conductivity, and greatly if their masses differ widely.", "The conductivity is a mean over directions, for the perfect lattice as it is at 0 K, whether or not that survives to this temperature.", "The force constants were fitted to the forces in 86 randomly displaced supercells, with Born charges found by perturbation theory with r²SCAN.", "Across weak bonds the value is the least sure: in three layered crystals, other random supercells moved it by 11 to 24%, and the ratio of the best direction to the worst by up to 37%.", "The strongest bonds set the cubic forces' share, which says little of a loosely held atom.", "The carriers' medians are weighted by the heat that each mode carries, and that of the free path needn't be the product of the other two. These medians follow whichever modes still carry the heat, so more scattering can raise them.", "The carriers' speed along a direction is only its part that way, and the figures that name no direction are of the mean.", "Branches are counted from the lowest at each wavevector.", "The phonons' mesh has 405 wavevectors, and a listed mode's share of the heat is that of all its equivalent wavevectors together. The modes nearest Γ also stand for the longer waves that the mesh misses, so their shares, and those of the lowest frequencies, depend on the mesh.", "Tunnelling between branches is in the conductivity, and is left out of the shares of the heat and of the medians.", "The grains' walls are taken to scatter every phonon. The values by axis within one grain have the bulk crystal's tunnelling.", "An element's sites are numbered in the order in which the structure lists them.", "Wavevectors q are in the reciprocal axes of the conventional cell.", "The values leave out spin–orbit coupling.", "The remaining notes are on the crystal's structure and ground state.", "r²SCAN+rVV10 puts Cu's and Ag's filled d levels too high, so such a compound's gap is typically 0.6 to 1.1 eV too narrow, and can close."], "caution": "Some of these results are doubtful; see the notes after them.", "values": {"conductivity_W_per_m_K": 1.7, "conductivity_by_axis_W_per_m_K": {"a": 1.6, "b": 2.4, "c": 1.0}, "isotopically_pure_conductivity_W_per_m_K": 1.7, "conductivity_in_100_nm_grains_W_per_m_K": 1.1, "conductivity_by_axis_within_one_100_nm_grain_W_per_m_K": {"a": 1.1, "b": 1.7, "c": 0.67}, "frequency_below_which_heat_is_carried_in_100_nm_grains_cm-1": {"50%": 35, "90%": 74}, "percent_of_heat_by_the_lowest_three_branches_in_100_nm_grains": 53, "lattice_thermal_diffusivity_mm2_per_s": 1.0, "isochoric_heat_capacity_MJ_per_m3_K": 1.7, "heat_carriers": {"median_free_path_nm": 47, "median_speed_km_per_s": 1.7, "median_lifetime_ps": 22, "percent_of_heat_capacity_that_carries_half_the_heat": 0.52}, "heat_carriers_along_the_best_direction": {"median_speed_km_per_s": 1.4, "median_lifetime_ps": 18, "percent_of_heat_capacity_that_carries_half_the_heat": 0.54}, "heat_carriers_along_the_worst_direction": {"median_speed_km_per_s": 1.3, "median_lifetime_ps": 35, "percent_of_heat_capacity_that_carries_half_the_heat": 0.16}, "frequency_below_which_heat_is_carried_cm-1": {"50%": 29, "90%": 62}, "percent_of_heat_by_frequency_cm-1": {"0 to 20": 29, "20 to 30": 25, "30 to 40": 20, "40 to 50": 11, "50 to 60": 4, "60 to 70": 4, "70 to 80": 2, "80 to 90": 1, "over 90": 4}, "percent_of_heat_by_branch": {"1": 23, "2": 28, "3": 14, "4": 7, "5": 3, "6": 2, "7 to 48": 22}, "modes_that_carry_the_most_heat": [{"branch": 1, "at": "q = (0, 1/15, 0)", "equivalent_wavevectors": 2, "frequency_cm-1": 11, "speed_km_per_s": 2.0, "lifetime_ps": 200, "percent_of_heat": 4.2}, {"branch": 2, "at": "q = (1/9, 1/15, 0)", "equivalent_wavevectors": 4, "frequency_cm-1": 18, "speed_km_per_s": 2.2, "lifetime_ps": 78, "percent_of_heat": 3.8}, {"branch": 3, "at": "q = (0, 1/15, 0)", "equivalent_wavevectors": 2, "frequency_cm-1": 21, "speed_km_per_s": 3.7, "lifetime_ps": 50, "percent_of_heat": 3.6}, {"branch": 3, "at": "q = (1/9, 0, 0)", "equivalent_wavevectors": 2, "frequency_cm-1": 23, "speed_km_per_s": 3.8, "lifetime_ps": 41, "percent_of_heat": 3.4}, {"branch": 2, "at": "q = (1/9, 1/15, 1/3)", "equivalent_wavevectors": 8, "frequency_cm-1": 23, "speed_km_per_s": 1.9, "lifetime_ps": 40, "percent_of_heat": 3.0}, {"branch": 2, "at": "q = (0, 1/15, 1/3)", "equivalent_wavevectors": 4, "frequency_cm-1": 18, "speed_km_per_s": 1.8, "lifetime_ps": 67, "percent_of_heat": 2.8}, {"branch": 2, "at": "q = (1/9, 0, 1/3)", "equivalent_wavevectors": 4, "frequency_cm-1": 19, "speed_km_per_s": 1.9, "lifetime_ps": 55, "percent_of_heat": 2.5}, {"branch": 1, "at": "q = (0, 0, 1/3)", "equivalent_wavevectors": 2, "frequency_cm-1": 14, "speed_km_per_s": 1.8, "lifetime_ps": 86, "percent_of_heat": 2.3}], "heat_capacity_weighted_anharmonic_linewidth_percent_of_frequency": 4.6, "cubic_forces_at_classical_thermal_displacements_percent_of_harmonic": 23, "four_phonon_percent_of_heat_carrying_phonons_scattering": 14, "tunnelling_percent_of_conductivity": 8}, "measured": ["Measured: thermal conductivity 2 W/(m K) (polycrystal, 295 K).", "Measured: thermal conductivity 1.49 W/(m K) (300 K)."], "structure": {"cell": {"a": 6.347, "b": 3.969, "c": 14.923}, "sites": [["Cu", "4c", 0.2462, 0.25, 0.1716], ["Sb", "4c", 0.2749, 0.25, 0.9404], ["Se", "4c", 0.1213, 0.25, 0.3236], ["Se", "4c", 0.3756, 0.25, 0.5972]], "relaxed_in": "r²SCAN+rVV10", "starting_structure": "a calculated one from the Materials Project"}, "ground_state": {"method": "r²SCAN+rVV10", "program": "dft", "energy_above_hull_meV_per_atom": 0, "magnetic_order": "none"}, "notes_on_the_results": {"notes": ["The conductivity would be 17% higher without four-phonon scattering, and 1% lower in the relaxation-time approximation.", "Our own correction for the longest sound waves, which phono3py's mesh samples poorly, gives 15% of the conductivity.", "Tunnelling isn't calculated again for the mean values without four-phonon scattering, with one isotope of each element and in grains, but is held at 0.13 W/(m K).", "By the fitted force constants, the lowest optical mode at Γ is 23 cm⁻¹, moving the atoms mostly along b, with 65% of its kinetic energy on Sb and 30% on Se (25% on Se1); and the lowest mode of the waves that double the cell, at q = (0, 0, 1/2), is 19 cm⁻¹, moving the atoms mostly along b, with 51% of its kinetic energy on Sb, 38% on Se (24% on Se1 and 14% on Se2) and 11% on Cu. Under 40 cm⁻¹ the fit can be off by tens of cm⁻¹, and can hide a weak instability.", "At 300 K its phonons are strongly damped. Heat then also shifts their frequencies, which is left out, and can change the value by a third or more.", "A separate calculation of its harmonic spectrum, by frozen waves, found no imaginary mode at its own wavevectors."]}, "run_times": {"this_property": ["Drawing of randomly displaced supercells: 1 s on 4 vCPUs (Intel Xeon).", "r²SCAN+rVV10 single point, 90 runs: from 15 s (48 atoms, 5 k-points) to 66 s (80 atoms, 2×2×2 k-mesh) on 16 vCPUs (AMD EPYC), summing to 53 min.", "r²SCAN DFPT permittivity and Born charges with their ground state (16 atoms, 72 k-points, 200-point k-mesh for the density and further k-points of its own for the field's response): 4.7 min on 16 vCPUs (AMD EPYC).", "phono3py and FourPhonon, phonon Boltzmann transport with three-phonon scattering and randomly sampled four-phonon processes, after a fit of force constants to given forces (16 atoms, 405 three-phonon q-points): 3.3 min on 16 vCPUs (AMD EPYC).", "Together these used 16 vCPU-hours."]}}